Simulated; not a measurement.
{"formula": "Ti2IrCu", "space_group": "Cmcm", "property": "relaxed structure and formation energy", "method": {"name": "r²SCAN", "program": "dft", "known_error": "On alloys and other crystals with few anions or none in our tests, it missed measured formation enthalpies by 0.05 eV per atom and volumes by 1.5% on average. Its competing phases and elements may have used any of our builds. Put on one zero, their energies agreed within 0.13 meV per atom in nine of ten, but about one magnetic run in fifty ended in another state."}, "notes": ["The values with spin–orbit coupling rest on a further run, with no atom moved. All the others leave it out.", "The hull is built from a list of measured and predicted phases of these elements, in the same method. Most of those were relaxed by a learned potential and then loosely by DFT, which in a few left the potential's cell as it was.", "In our tests the cohesive energies of 22 transition metals missed by 0.4 eV per atom on average, and a compound carries its elements' errors in proportion.", "The states at the Fermi level are averaged over about 0.1 eV.", "The formation energy is relative to ω-Ti (lower in r²SCAN than its usual form), fcc Ir and fcc Cu."], "structure": {"cell": {"a": 6.309, "b": 8.628, "c": 4.285}, "sites": [["Ti", "8g", 0.2481, 0.1269, 0.25], ["Ir", "4c", 0, 0.3707, 0.25], ["Cu", "4c", 0, 0.8847, 0.25]], "relaxed_in": "r²SCAN", "before_relaxation": {"source": "a calculated one from the Alexandria database", "space_group": "Cmcm", "cell": {"a": 6.355, "b": 8.689, "c": 4.306}, "sites": [["Ti", "8g", 0.2495, 0.1276, 0.25], ["Ir", "4c", 0, 0.3699, 0.25], ["Cu", "4c", 0, 0.8876, 0.25]]}}, "values": {"formation_energy_eV_per_atom": -0.577, "energy_above_hull_meV_per_atom": 10, "cohesive_energy_eV_per_atom": 5.67, "band_gap_eV": 0.0, "states_at_fermi_level_per_eV_per_atom": 0.56, "unenhanced_sommerfeld_coefficient_mJ_per_K2_per_mol_of_atoms": 1.32, "density_g_per_cm3": 10.01, "volume_Å3_per_atom": 14.58, "magnetic_order": "none", "formation_energy_with_spin_orbit_eV_per_atom": -0.578, "band_gap_with_spin_orbit_eV": 0.0, "states_at_fermi_level_with_spin_orbit_per_eV_per_atom": 0.55, "dimensions_of_bonding": 3, "is_polar": false, "nearest_neighbours_Å": {"Ti–Cu": 2.61, "Ti–Ir": 2.62}, "neighbours": {"Ti": "4 Cu (1 at 2.61, 2 at 2.66 and 1 at 2.73 Å), 4 Ir (1 at 2.62, 2 at 2.67 and 1 at 2.72 Å) and 6 Ti at 3.02 to 3.18 Å", "Ir": "8 Ti (2 at 2.62, 4 at 2.67 and 2 at 2.72 Å), 4 Cu (2 at 3.07 and 2 at 3.16 Å) and 2 Ir at 3.09 Å", "Cu": "8 Ti (2 at 2.61, 4 at 2.66 and 2 at 2.73 Å), 2 Cu at 2.92 Å and 4 Ir (2 at 3.07 and 2 at 3.16 Å)"}, "lowest_mixture_of_other_formulas": [{"formula": "Ti2Ir", "space_group": "I4/mmm", "share_of_atoms": 0.562, "formation_energy_eV_per_atom": -0.781, "structure_is_by_analogy": true}, {"formula": "TiCu4", "space_group": "Pnma", "share_of_atoms": 0.312, "formation_energy_eV_per_atom": -0.091, "structure_is_from": "the Materials Project"}, {"formula": "TiIr", "space_group": "Cmmm", "share_of_atoms": 0.125, "formation_energy_eV_per_atom": -0.957, "structure_is_from": "OQMD"}], "energy_above_that_mixture_meV_per_atom": 10}, "notes_on_the_results": {"notes": ["DFT reaches this structure both by itself and after a learned potential has taken the relaxation's first steps. No distortion of lower symmetry was looked for, except any that an order of spins or orbitals brings, so the crystal may be unstable against one.", "Another structure of this formula, one from the Materials Project in space group Fm-3m, lies 29 meV per atom above the crystal.", "No lower state came from starting with parallel or opposed spins."]}, "run_times": {"relaxation_and_ground_state": ["The learned potential PET-MAD, first guess at the structure, which DFT may not use (8 atoms): 10 s on 4 vCPUs (AMD EPYC).", "r²SCAN single point, 12 runs: from 11 s (8 atoms, 256 k-points, light settings) to 35 s (16 atoms, 128 k-points, spin-polarised, light settings) on 4 vCPUs (AMD EPYC), summing to 3.9 min.", "r²SCAN relaxation (8 atoms, 288 k-points, 9 steps): 12 s on 16 vCPUs (AMD EPYC).", "r²SCAN relaxation (8 atoms, 120 k-points, 5 steps): 17 s on 4 vCPUs (AMD EPYC).", "r²SCAN single point with band energies (8 atoms, 420 k-points, bands at 317 k-points): 12 s on 16 vCPUs (AMD EPYC).", "r²SCAN single point with density of states (8 atoms, 216 k-points, 1,728-point k-mesh for the density of states): 9 s on 16 vCPUs (AMD EPYC).", "r²SCAN+SOC single point with density of states (8 atoms, 216 k-points, 1,728-point k-mesh for the density of states): 28 s on 16 vCPUs (AMD EPYC).", "Together these used 34 vCPU-minutes."]}}